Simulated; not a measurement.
{"defect": "a regular Ga atom, as a place where a carrier may trap itself", "place": "4.2 Å into the amorphous InGaZnO₄ from interface 1, amorphous InGaZnO₄ under amorphous SiO₂", "stack": "amorphous SiO₂ on amorphous InGaZnO₄ (model 2)", "series": ["regular sites of one stack as traps, in a stack of amorphous SiO₂ on amorphous InGaZnO₄ (model 2)"], "model": "The clean cell has 245 atoms and is 11.0 × 11.0 Å in the plane. It repeats 14 Å of amorphous InGaZnO₄ and 13 Å of amorphous SiO₂, with no vacuum. The periodic stack has 14 Å of amorphous InGaZnO₄ and 13 Å of amorphous SiO₂, with two abrupt interfaces and no hydrogen. Both glasses were melted and quenched together, with walls to keep their cations from mixing, on the learned potential NEP89, and then annealed on the learned potential PET-MAD, while a restraint kept the layers from polarising along the normal. This one was chosen from 8 that r²SCAN relaxed, by their energies, gaps, built-in fields and odd coordinations. r²SCAN aged it by keeping whichever of 280 local disturbances lowered it, and relaxed its atoms and its period at a fixed area. It is one model of many possible local structures.", "method": "Plane-wave PAW DFT in our DFT code, with waves that fade out about a cutoff of 510 eV and end at 561, the one k-point (¼, ¼, ¼) and 0.01 eV of Gaussian smearing. The meta-GGA r²SCAN and the screened hybrid HSE06 each relaxed all the atoms, at a fixed lattice. The learned potential PET-MAD, which knows no charge, relaxed 40 starts near this site and proposed 10 forms. Rough neutral single points, and then the relaxed states' orbitals, suggested which charges could be stable with the Fermi level between about -0.3 and 2.9 eV on HSE06's scale below. No charge past ±4 was tried, nor past ±2 in a cell that differs from the clean one only by an O atom or an added H. r²SCAN relaxed the likeliest forms, and some that were built by rule, with the charge 0 or −1. In each charge that it held, it also relaxed any new form among the lowest two that another learned potential found from those forms and 32 or more distortions. That search had two rounds, whose starts and forms are counted together, repeats included. The second had more and other distortions, and handed up to twice as many forms to r²SCAN. HSE06 relaxed the lowest of them and further starts, with the charge 0 or −1. Each charge's lowest state was then solved again, in every functional, with a free spin and a search for lower electronic states. A charge counts only if it stays at the defect. Its periodic images are removed by this study's own solution of Komsa and Pasquarello's model, with a Gaussian charge and a fitted dipole between layers of calculated permittivity, lined up at the far atoms. As a check, HSE06 relaxed each state again in a cell of twice the area, without that search. A layer's band edges are calculated apart, in the same functional on a k-mesh, and lined up by the potential at its inner atoms. They are the bulk material's, and lack a thin layer's confinement, though a monolayer's are those of the lone sheet. A crystal's have r²SCAN's shift from spin–orbit coupling, which nothing else has, and a glass's lie in the tails of its bands. No energy has vibrations or temperature.", "known_errors": "Against 10 measured levels of dangling bonds at Si and SiC under SiO₂, HSE06 was 0.58 eV off on average (28% of the gap). That failed our check, as it did no better between like cases than predicting no change. On Si its +1/0 levels were on average 0.31 eV too low (28%), and its 0/−1 levels 0.13 eV too high (12%). On SiC those of a C adatom over a second-layer C, which may not be the measured centre, were 2.01 eV too high (62%). Against 46 measured levels of main-group defects in bulk crystals, placed in the middle of such stacks' channels, HSE06 gave a value for 43, and was 0.13 eV off on average (7% of the gap). That missed our marks, but beat predicting no change between like cases. Against 24 measured levels of transition metals placed likewise, HSE06 was 0.18 eV off on average (13% of the gap). That passed our check. Against 9 measured levels in insulators, which are less surely assigned, HSE06 gave a value for 7, and was 0.54 eV off on average (8% of the insulator's calculated gap), mostly too low. That missed our marks, but beat predicting no change between like cases. Against 36 measured valence offsets at insulators, HSE06 was 0.73 eV off on average (36% of their size), mostly too low. That missed our marks, but beat predicting no change between like cases. HSE06's isotropic hyperfine couplings were a median of 22% from 9 measured ones. That missed our marks, but beat predicting no change between like cases. This stack's HSE06 barrier for holes from amorphous InGaZnO₄ into amorphous SiO₂, as a mean over its interfaces, is 0.48 eV (30%) under one laboratory's measurement. A 4×4 k-mesh moved r²SCAN's formation energies of seven defects by up to 0.03 eV (about 1%) in a stack on Si that is 12 Å wide, and a Si vacancy's by 0.18 eV (about 5%) in one of 11 Å. The search for forms had one round unless the method says two, and it can miss a lower one, above all in a glass. After one round, a harder search put some charge over 0.1 eV lower in r²SCAN in 18 of 70 random defects, by 0.55 eV on average (19% of those formation energies) and up to 1.3. After two, a third round did so in 8 of 50 others, by 0.47 eV on average (23% of those formation energies) and up to 1.0. A state with fewer than two unpaired electrons had our DFT code's light search for lower electronic states, and its standard one lowered none of 180 such states. In 139 defects, VASP's r²SCAN levels on the same structures differed by 0.02 eV on average (0.8% of the first layer's HSE06 gap).", "notes": ["The clean stack has this site as it stands, so the formation energies are only those of charging or reshaping it.", "None of the other charges that were tried gave HSE06 a deep level in that range. This cell can't show a shallow level."], "conventions": "Edges, levels and orbitals count from each functional's own valence edge of amorphous InGaZnO₄, where that layer comes nearest to the defect. A formation energy has the Fermi level there. Atoms keep their numbers in the clean stack. The near atoms' places count from the defect's centre, with z across the layers. Each is at its periodic image nearest that, so a bond may cross the cell's edge. An IAO charge is an atom's charge in our DFT code's intrinsic atomic orbitals.", "the_site_in_the_clean_stack_in_HSE06": {"atoms": [{"atom": "Ga5", "bonds_angstrom": ["O 1.818", "O 1.840", "O 1.873", "O 1.937"], "bond_angles_degrees": [99.3, 101.3, 105.1, 111.6, 116.3, 119.5], "iao_charge": 1.06}]}, "band_edges_eV": {"HSE06": {"amorphous InGaZnO₄": {"valence": 0.0, "conduction": 2.62}, "amorphous SiO₂": {"valence": -1.45, "conduction": 6.02}}, "HISS": {"amorphous InGaZnO₄": {"valence": 0.0, "conduction": 3.55}, "amorphous SiO₂": {"valence": -1.62, "conduction": 6.92}}, "TASK": {"amorphous InGaZnO₄": {"valence": 0.0, "conduction": 2.47}, "amorphous SiO₂": {"valence": -1.69, "conduction": 6.81}}, "r²SCAN": {"amorphous InGaZnO₄": {"valence": 0.0, "conduction": 1.51}, "amorphous SiO₂": {"valence": -1.44, "conduction": 4.92}}}, "lowest held charges as the Fermi level rises through the gap of amorphous InGaZnO₄": {"HSE06": ["0"], "HISS": ["0"], "TASK": ["0"], "r²SCAN": ["0"]}, "charge_states": [{"charge": "0", "formation_energy_eV": {"HSE06": 0.0, "HISS": 0.0, "r²SCAN": 0.0}, "in_HSE06": {"net_spin_moment_mu_B": 0, "atoms": [{"atom": "Ga5", "bonds_angstrom": {"O96": 1.817, "O75": 1.84, "O234": 1.873, "O86": 1.936}, "bond_angles_degrees": [99.3, 101.3, 105.1, 111.6, 116.3, 119.5], "iao_charge": 1.06, "iao_charge_in_the_clean_stack": 1.06}], "largest_move_of_a_host_atom_angstrom": {"within 5 Å": 0.01, "beyond": 0.01}, "included_correction_for_periodic_images_eV": 0.0, "near_atoms_angstrom": {"Ga5": [0.0, 0.0, 0.0], "O96": [-0.55, -0.42, -1.68], "O75": [1.35, -1.19, 0.38], "O234": [-1.25, -0.54, 1.29], "O86": [0.88, 1.69, 0.32], "O127": [-1.43, 2.56, -0.75], "Zn59": [2.32, 1.84, -1.21], "Ga20": [3.08, -0.71, 0.73], "O107": [-3.2, 0.37, -0.8], "O71": [2.26, 0.33, -2.43], "Zn52": [1.22, -3.12, 0.22], "Zn44": [-1.69, 0.69, 2.87], "In38": [0.41, 0.54, -3.42], "Ga12": [0.09, 3.49, 0.01], "Zn56": [1.97, 1.97, 2.11], "Zn57": [-0.74, -2.32, -2.53], "Zn60": [-2.44, -0.01, -2.53]}}, "change of HSE06's formation energy in a cell of twice the area, eV": 0.0}], "charges_tried_and_not_held": {"HSE06": {"−1": "an electron lay in the stack's own empty states, wholly or in part"}, "r²SCAN": {"−1": "an electron lay in the stack's own empty states, wholly or in part"}}, "run_times": ["r²SCAN relaxation in our DFT code, 8 runs (245 atoms): 64 to 539 s each on 16 vCPUs (AMD EPYC, Intel Xeon).", "search of the defect's forms with the learned potential PET-MAD, 2 runs (245 atoms): 189 to 289 s each on 16 vCPUs (AMD EPYC).", "r²SCAN single point with a search for lower states in our DFT code, 2 runs (245 atoms): 119 to 154 s each on 16 vCPUs (AMD EPYC).", "r²SCAN rough single points on the proposed forms in our DFT code, 2 runs (245 atoms): 32 to 139 s each on 16 vCPUs (AMD EPYC, Intel Xeon).", "relaxations with a learned potential, and not DFT, 2 runs (245 atoms): 8 to 13 s each on one shared H100.", "HSE06 relaxation in our DFT code (245 atoms): 499 s on 16 vCPUs (AMD EPYC).", "HSE06 single point with a search for lower states in our DFT code, 2 runs (245 atoms): 36 to 43 s each on one H200.", "HSE06 relaxation in our DFT code, 5 runs (245 to 490 atoms): 18 to 33 s each on one H200.", "HISS single point with a search for lower states in our DFT code, 2 runs (245 atoms): 61 to 74 s each on one H200.", "TASK single point with a search for lower states in our DFT code, 2 runs (245 atoms): 170 to 218 s each on 16 vCPUs (AMD EPYC, Intel Xeon)."]}